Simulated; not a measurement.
{"formula": "Tl3AcNp2Te6", "space_group": "C2/m", "property": "Mössbauer parameters", "of": {"nucleus": "237Np"}, "method": {"name": "r²SCAN+rVV10", "program": "dft", "known_error": "In our tests its isomer shifts missed 6 measured ones by 6 mm/s on average, of a range of 92."}, "notes": ["The parameters are for atoms at rest. They are calculated with harder PAW data than usual. Velocities are for the γ ray of 59.54 keV. The coupling is eQVzz, for the ground level's tabulated quadrupole moment Q of +3886 mb (Stone, IAEA, INDC(NDS)-0833, 2021).", "The isomer shift is against NpAl₂, from the density at the nucleus by a straight line that is fitted to the measured shifts of 6 sites. So few sites, of which only one is in a metal, make the known error itself unsure. The one of Np(VI) was missed by 16 mm/s when it was left out of the fit. We haven't compared this nucleus's calculated couplings with measured ones.", "Spin–orbit coupling is left out, which can move the gradients at and beside Tl, Np and Te. In our tests it moved some heavy elements' by next to nothing, and Bi's in Bi₂Se₃ by over half.", "The gradients are those of the magnetic state, whose order, uneven filling of the orbitals or slight distortion can give a site a gradient or an asymmetry that the structure's symmetry forbids.", "The remaining notes are on the crystal's structure and ground state.", "A partly filled 5f shell has several states in r²SCAN, and a calculation can end in one that is up to 0.1 eV per atom above the lowest, with another gap and another ranking of the magnetic orders.", "The ground state's moments on neptunium are the spins alone, without the orbital moments that spin–orbit coupling brings. The real moments on neptunium, and their order, may be quite different, or they may vanish.", "The ground state leaves out spin–orbit coupling, which may narrow or close its gap.", "With moments on an open 5f shell, the gap in r²SCAN+rVV10 was typically one to two thirds of HSE06's in our tests, both without spin–orbit coupling, which may narrow them.", "r²SCAN+rVV10 can choose the wrong magnetic order, or give one to a crystal that really has none."], "caution": "The crystal's structure or ground state is in some doubt; see the notes after the results.", "structure": {"cell": {"a": 7.987, "b": 13.84, "c": 8.488, "beta": 108.35}, "sites": [["Tl", "2a", 0, 0, 0], ["Tl", "4g", 0, 0.3372, 0], ["Ac", "2d", 0, 0.5, 0.5], ["Np", "4h", 0, 0.1674, 0.5], ["Te", "4i", 0.2265, 0, 0.7218], ["Te", "8j", 0.2487, 0.327, 0.7261]], "relaxed_in": "r²SCAN+rVV10", "starting_structure": "a calculated one from the Alexandria database"}, "values": {"sites": {"Np": {"isomer_shift_mm_per_s": 24, "quadrupole_coupling_mm_per_s": null}}}, "ground_state": {"method": "r²SCAN+rVV10", "program": "dft", "energy_above_hull_meV_per_atom": 11, "magnetic_order": "ferromagnetic", "kind_of_order_is_decided_in_this_method": false}, "notes_on_the_results": {"notes": ["At Np the calculation gives a quadrupole coupling eQVzz of +5.29 mm/s, from Vzz = +2.70 at 61° to its shortest bond (to Te) and η = 0.47, with Vzz in 10²¹ V/m².", "No quadrupole coupling is given as a value, since the f shell may be partly filled, and this calculation can't be relied on for which of its orbitals are filled.", "No hyperfine field is given, since at Np it usually comes mostly from the 5f electrons' orbital moment, which needs spin–orbit coupling.", "The remaining notes are on the crystal's structure and ground state.", "The magnetic order is undecided, since the lowest states are too close to rank with confidence.", "The gap depends on the order: in r²SCAN+rVV10 and on the same k-points, another state, with opposed spins and no net moment, has a gap that is 0.25 eV wider."]}, "run_times": {"this_property": ["r²SCAN+rVV10 single point with electric field gradients (12 atoms, 96 k-points, spin-polarised, 800 eV cutoff): 3.3 min on 16 vCPUs (Intel Xeon)."]}}